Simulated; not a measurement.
{"material": "amorphous SiO₂/largely crystalline HfO₂ with an oxide layer of 75% P and 25% Dy", "family": "dipole layers between amorphous silica and largely crystalline hafnia", "design": {"dopant": "Dy", "codopant": "P", "share": 75}, "added_cations_1e14_per_cm2": {"Dy": 1.81, "P": 5.44}, "method": "Learned potentials made this structure. NEP89 quenched the two films, and PET-MAD relaxed them, and then, with every mass set to 25 u, melted the middle of the stack at 5000 K, held it at 3200 K for 4.5 ps, cooled it to 1400 K in 9 ps and then to 100 K, and relaxed it. r²SCAN in our DFT code at 500 eV (PAW, Γ point, dipole correction) then relaxed it for up to 12 steps, towards 0.12 eV/Å. Atoms tagged 0 stayed where the potentials put them, and those tagged 2 moved as one body. The undoped stacks' and crystalline oxides' values were calculated beforehand in our DFT code, with the same PAW files. A threshold shift is the vacuum step of a blank, which is the same stack with a layer of HfO₂, less this stack's. The learned potential is poor for open 4f shells, so it melted Y in place of Dy, and only the DFT relaxation tells the two apart. There Dy is trivalent, with its 4f electrons held in the core, so their levels are left out of the gap. In trials with P alone, no chain of bonds joined the silica to the hafnia in 3 of 16 cells. The shift of such a cell is that of two separate faces with the oxide between them, and not of a bonded gate stack.", "check_against_measurements": "This method missed its check: for six elements, differences between mean shifts were 0.32 V off, where 0.25 was allowed and predicting no change gives 0.44. That supports a large change's direction, and not its size. The other quantities are unchecked. Measured with Dy alone, in other stacks: about −0.25 V from a 1 nm cap, of which an unknown share reached the interface (Van Elshocht et al., Journal of Vacuum Science and Technology B 27, 209, 2009). No measured shift was compared for P.", "limits": "There is no silicon channel, gate metal or fixed charge, and the layer was put at the interface by hand. The potentials have no explicit long-range electrostatics. PET-MAD's energies favour large dipoles more than r²SCAN's do, so it probably exaggerates differences between layers. The slab's free faces can set its gap. The melt's height is fixed by an assumed volume for each oxide, which the added thickness mostly repeats.", "note": "This is one small glass. Its step scatters from glass to glass by 0.6 to 1.2 V, depending on the layer, so only the mean of many is a prediction. A state's shares are as our DFT code divides it among the atoms, and another division would give other shares.", "caution": "Some of these results are doubtful; see the notes after them.", "zero_of_the_shifts": "The blank only adds HfO₂ to HfO₂, which should shift nothing, yet its vacuum step lies 0.26 ± 0.05 V from that of the stack with no layer, for an unknown cause. So the zero of these shifts is unsure by about that much, and those from the blank were mostly more negative than the measured ones.", "threshold_shift_of_all_cells_V": {"mean": -0.463, "standard_error": 0.103, "cells": 126, "mean_from_the_stack_with_no_layer": -0.189}, "r2SCAN": {"vacuum_step_hafnia_less_silica_eV": -1.755, "slab_gap_eV": 3.859, "highest_filled_state_shares": {"Si": 0.04, "O": 0.95, "Hf": 0.0, "P": 0.0, "Dy": 0.01}, "lowest_empty_state_shares": {"Si": 0.0, "O": 0.4, "Hf": 0.6, "P": 0.0, "Dy": 0.0}, "threshold_shift_V": -0.22, "largest_force_left_eV_per_angstrom": 0.112, "dopants": {"Dy": {"effective_coordination_number": 4.62, "oxygen_bond_angstrom": 2.253, "share_of_its_oxygens_on_Si": 0.8, "share_of_its_oxygens_on_Hf": 0.1}, "P": {"effective_coordination_number": 3.92, "oxygen_bond_angstrom": 1.539, "share_of_its_oxygens_on_Si": 0.09, "share_of_its_oxygens_on_Hf": 0.83}}, "Si_O_Si_bridges": 43, "oxygens_on_one_Si": 10, "O_O_bonds": 0}, "structure_from_the_learned_potentials": {"cell_angstrom": [10.5, 10.5, 30.0], "elements": "Si Si O O O Si O Si Si O O Si O O Si O O O O O O Si O O Si Si Si Si O O O Si O O O O Si O Si O O O O O Si O O O Si O O Si O Si O O Si O O O Si O Si O O O O O Si O Si O O O O Hf O Hf O Hf O O Hf O Hf Hf O O Hf O O O Hf O Hf O Hf O O O Hf O Hf O Hf Hf O Hf O O O O O O O O O O O O Hf O O O O Hf Hf O O Hf O O O Hf Hf Hf O Hf O O Hf O O O O P O O O O P Dy O O O P O P O Dy O O O O O O P P O O", "tags": "01101100010001111011011010111101100111011111110010010011101000001100010021211111222212222112121221111122111221211121212122121212122221222111221111111111111111111111111111", "positions_angstrom": [[5.265, 9.789, 6.195], [7.532, 5.779, 9.218], [1.355, 5.668, 12.884], [4.364, 3.748, 6.6], [8.662, 5.394, 10.336], [0.298, 4.448, 12.984], [2.082, 4.79, 7.251], [4.171, 7.804, 8.209], [0.012, 1.104, 6.922], [3.774, 9.873, 11.977], [4.382, 6.175, 7.928], [0.307, 8.926, 5.931], [2.952, 1.602, 7.405], [9.491, 0.498, 16.368], [9.357, 8.745, 11.262], [0.927, 3.166, 13.726], [7.028, 5.845, 12.459], [5.263, 8.869, 7.573], [10.445, 3.897, 11.454], [9.44, 10.308, 11.346], [6.665, 4.502, 8.721], [3.951, 8.368, 11.348], [1.8, 2.936, 9.132], [0.81, 10.486, 6.034], [0.881, 1.555, 13.805], [8.231, 9.89, 6.168], [1.217, 6.87, 11.802], [6.756, 7.173, 11.622], [5.725, 3.323, 10.994], [1.584, 0.836, 12.518], [0.596, 0.721, 8.42], [7.911, 4.841, 13.385], [9.49, 5.207, 13.572], [3.448, 6.298, 5.559], [4.139, 8.991, 5.269], [7.908, 8.262, 11.897], [2.929, 0.743, 11.63], [7.745, 2.232, 9.823], [2.056, 1.378, 8.738], [2.674, 7.537, 11.797], [9.37, 8.213, 9.73], [1.912, 10.119, 17.244], [6.567, 6.814, 10.048], [7.897, 3.333, 12.946], [10.212, 4.961, 10.229], [3.805, 2.003, 12.092], [1.498, 8.148, 5.14], [10.365, 4.466, 8.727], [9.318, 10.41, 14.85], [6.758, 9.815, 5.509], [2.825, 8.132, 7.35], [6.43, 3.066, 9.514], [8.307, 6.558, 8.02], [2.994, 7.885, 5.742], [4.066, 8.21, 9.759], [2.692, 0.639, 10.027], [5.37, 2.39, 12.258], [8.932, 0.849, 6.559], [0.071, 7.974, 12.057], [9.318, 9.075, 5.241], [3.603, 5.219, 6.82], [0.397, 2.699, 6.812], [4.455, 2.186, 7.207], [5.073, 0.924, 6.37], [6.228, 1.04, 12.504], [0.814, 6.141, 10.405], [5.297, 2.321, 8.606], [10.45, 8.149, 7.349], [1.056, 3.74, 7.92], [5.356, 7.946, 12.102], [9.045, 8.014, 8.178], [8.076, 9.159, 7.6], [2.03, 5.721, 24.801], [4.274, 10.44, 18.825], [9.025, 5.72, 24.797], [9.029, 9.251, 19.385], [1.207, 7.357, 16.567], [3.382, 7.561, 21.124], [4.891, 2.452, 17.757], [7.159, 1.467, 20.642], [9.018, 2.911, 24.857], [2.024, 0.47, 24.807], [0.276, 1.762, 24.435], [0.28, 0.508, 22.851], [0.076, 1.195, 20.797], [9.032, 9.6, 23.337], [9.03, 0.472, 24.808], [0.276, 3.235, 23.048], [3.777, 7.01, 24.433], [5.456, 3.355, 13.642], [3.36, 8.039, 19.15], [5.527, 8.16, 24.86], [8.156, 6.305, 18.137], [5.523, 0.47, 24.793], [5.535, 8.858, 19.299], [7.285, 0.503, 22.85], [2.028, 4.348, 23.329], [8.948, 2.254, 21.082], [10.31, 0.24, 18.957], [2.349, 9.394, 21.245], [3.377, 4.133, 17.39], [2.488, 2.27, 17.351], [9.023, 4.346, 23.331], [7.263, 5.757, 22.851], [1.646, 6.983, 18.706], [3.626, 0.568, 20.737], [7.412, 7.983, 18.899], [5.52, 4.35, 23.333], [2.03, 2.912, 24.858], [3.838, 9.764, 15.439], [2.027, 8.162, 24.859], [2.015, 1.649, 20.784], [9.351, 9.847, 21.184], [5.084, 9.291, 21.121], [7.282, 8.481, 23.048], [4.472, 1.707, 15.162], [5.523, 5.718, 24.811], [8.497, 6.942, 16.21], [3.765, 0.501, 22.846], [10.119, 7.606, 18.883], [5.528, 9.592, 23.33], [5.52, 2.91, 24.858], [6.374, 7.658, 14.875], [3.778, 8.477, 23.04], [10.482, 9.27, 14.701], [3.772, 1.761, 24.427], [1.816, 9.188, 15.457], [3.774, 3.225, 23.032], [1.91, 6.435, 20.575], [7.277, 7.01, 24.435], [0.28, 8.481, 23.038], [0.282, 5.758, 22.846], [7.27, 3.23, 23.038], [0.572, 1.28, 17.271], [0.28, 7.014, 24.429], [2.029, 9.598, 23.331], [3.782, 5.754, 22.849], [3.775, 0.662, 16.938], [0.006, 3.283, 16.79], [5.273, 1.691, 20.913], [7.273, 1.764, 24.429], [9.032, 8.16, 24.86], [9.492, 4.83, 18.527], [6.05, 0.459, 16.971], [5.236, 6.797, 20.317], [2.344, 6.43, 15.917], [3.263, 6.324, 17.198], [6.907, 5.224, 19.335], [4.405, 4.8, 19.011], [7.808, 10.097, 14.463], [6.3, 1.913, 17.392], [5.789, 9.698, 14.088], [5.493, 4.43, 21.208], [0.288, 2.687, 19.077], [1.508, 0.95, 15.175], [7.08, 6.577, 15.649], [2.789, 7.369, 14.804], [5.52, 5.271, 19.971], [6.398, 6.182, 16.98], [8.358, 1.568, 11.79], [7.238, 5.24, 14.856], [4.593, 4.193, 15.77], [7.146, 10.25, 19.652], [1.443, 4.815, 18.304], [6.612, 2.719, 15.99], [7.284, 2.175, 18.506], [0.143, 3.918, 18.168], [5.255, 3.004, 15.117], [2.063, 4.974, 15.658], [9.794, 1.146, 13.799]]}, "structure_after_r2SCAN": {"cell_angstrom": [10.5, 10.5, 30.0], "elements": "Si Si O O O Si O Si Si O O Si O O Si O O O O O O Si O O Si Si Si Si O O O Si O O O O Si O Si O O O O O Si O O O Si O O Si O Si O O Si O O O Si O Si O O O O O Si O Si O O O O Hf O Hf O Hf O O Hf O Hf Hf O O Hf O O O Hf O Hf O Hf O O O Hf O Hf O Hf Hf O Hf O O O O O O O O O O O O Hf O O O O Hf Hf O O Hf O O O Hf Hf Hf O Hf O O Hf O O O O P O O O O P Dy O O O P O P O Dy O O O O O O P P O O", "tags": "01101100010001111011011010111101100111011111110010010011101000001100010021211111222212222112121221111122111221211121212122121212122221222111221111111111111111111111111111", "positions_angstrom": [[5.265, 9.789, 6.195], [7.515, 5.791, 9.209], [1.233, 5.69, 12.897], [4.364, 3.748, 6.6], [8.632, 5.408, 10.334], [0.178, 4.47, 12.969], [2.082, 4.79, 7.251], [4.171, 7.804, 8.209], [0.012, 1.104, 6.922], [3.64, 9.853, 12.019], [4.382, 6.175, 7.928], [0.307, 8.926, 5.931], [2.952, 1.602, 7.405], [9.147, 0.585, 16.263], [9.356, 8.748, 11.257], [0.806, 3.182, 13.708], [6.866, 5.823, 12.412], [5.263, 8.869, 7.573], [10.386, 3.908, 11.442], [9.309, 10.309, 11.354], [6.665, 4.502, 8.721], [3.912, 8.372, 11.332], [1.804, 2.935, 9.133], [0.81, 10.486, 6.034], [0.705, 1.577, 13.743], [8.231, 9.89, 6.168], [1.211, 6.872, 11.791], [6.732, 7.185, 11.596], [5.587, 3.365, 10.968], [1.441, 0.815, 12.499], [0.596, 0.721, 8.42], [7.755, 4.849, 13.367], [9.342, 5.198, 13.531], [3.448, 6.298, 5.559], [4.139, 8.991, 5.269], [7.975, 8.138, 11.921], [2.801, 0.733, 11.63], [7.673, 2.252, 9.897], [2.056, 1.378, 8.738], [2.725, 7.421, 11.789], [9.376, 8.216, 9.726], [1.504, 10.192, 17.196], [6.544, 6.845, 10.014], [7.69, 3.33, 12.974], [10.179, 4.968, 10.22], [3.615, 2.046, 12.053], [1.498, 8.148, 5.14], [10.365, 4.466, 8.727], [9.033, 10.49, 14.746], [6.758, 9.815, 5.509], [2.825, 8.132, 7.35], [6.382, 3.093, 9.534], [8.307, 6.558, 8.02], [2.994, 7.885, 5.742], [4.025, 8.255, 9.745], [2.651, 0.604, 10.025], [5.175, 2.454, 12.226], [8.932, 0.849, 6.559], [0.16, 8.076, 12.015], [9.318, 9.075, 5.241], [3.603, 5.219, 6.82], [0.397, 2.699, 6.812], [4.455, 2.186, 7.207], [5.073, 0.924, 6.37], [5.979, 1.076, 12.481], [0.783, 6.146, 10.403], [5.297, 2.321, 8.606], [10.45, 8.149, 7.349], [1.056, 3.74, 7.92], [5.363, 8.051, 12.048], [9.045, 8.014, 8.178], [8.076, 9.159, 7.6], [1.483, 5.914, 24.735], [3.795, 10.565, 18.765], [8.479, 5.914, 24.732], [8.532, 9.402, 19.328], [0.77, 7.412, 16.524], [2.852, 7.74, 21.051], [4.465, 2.548, 17.691], [6.647, 1.641, 20.638], [8.472, 3.104, 24.791], [1.478, 0.663, 24.741], [-0.27, 1.955, 24.369], [-0.266, 0.702, 22.786], [-0.422, 1.34, 20.724], [8.486, 9.793, 23.272], [8.484, 0.665, 24.743], [-0.271, 3.428, 22.983], [3.231, 7.204, 24.368], [5.209, 3.429, 13.605], [2.74, 8.184, 19.1], [4.981, 8.354, 24.795], [7.762, 6.471, 18.122], [4.976, 0.663, 24.728], [5.091, 9.058, 19.262], [6.739, 0.696, 22.785], [1.482, 4.541, 23.264], [8.461, 2.408, 21.033], [9.86, 0.332, 18.9], [1.81, 9.586, 21.186], [2.978, 4.218, 17.318], [2.073, 2.357, 17.303], [8.476, 4.539, 23.266], [6.717, 5.95, 22.785], [1.138, 7.05, 18.668], [3.115, 0.74, 20.663], [6.915, 8.189, 18.746], [4.974, 4.544, 23.268], [1.483, 3.106, 24.792], [3.516, 9.82, 15.402], [1.481, 8.356, 24.793], [1.511, 1.831, 20.73], [8.839, 9.994, 21.126], [4.54, 9.464, 21.074], [6.736, 8.674, 22.983], [4.107, 1.802, 15.081], [4.976, 5.912, 24.746], [8.184, 7.086, 16.202], [3.219, 0.694, 22.78], [9.59, 7.715, 18.857], [4.982, 9.785, 23.264], [4.974, 3.104, 24.792], [6.106, 7.698, 14.803], [3.232, 8.67, 22.975], [10.164, 9.327, 14.629], [3.226, 1.954, 24.361], [1.472, 9.246, 15.419], [3.228, 3.418, 22.967], [1.402, 6.554, 20.553], [6.73, 7.203, 24.369], [-0.266, 8.674, 22.973], [-0.264, 5.951, 22.78], [6.724, 3.424, 22.973], [0.171, 1.358, 17.236], [-0.266, 7.208, 24.363], [1.483, 9.792, 23.266], [3.235, 5.947, 22.784], [3.364, 0.761, 16.837], [-0.39, 3.36, 16.694], [4.753, 1.874, 20.852], [6.727, 1.957, 24.364], [8.486, 8.354, 24.795], [9.061, 4.933, 18.399], [5.657, 0.559, 16.961], [4.715, 6.986, 20.218], [1.93, 6.503, 15.907], [2.833, 6.404, 17.193], [6.498, 5.459, 19.377], [4.038, 4.922, 18.909], [7.533, 10.211, 14.299], [5.885, 2.022, 17.359], [5.499, 9.717, 14.02], [4.975, 4.64, 21.161], [-0.215, 2.771, 18.99], [1.266, 0.976, 15.139], [6.823, 6.631, 15.592], [2.416, 7.426, 14.804], [5.069, 5.463, 19.913], [6.098, 6.191, 16.884], [8.125, 1.506, 11.862], [7.079, 5.304, 14.819], [4.203, 4.278, 15.688], [6.644, 10.402, 19.694], [1.017, 4.865, 18.271], [6.226, 2.811, 15.97], [6.839, 2.307, 18.49], [-0.294, 4.001, 18.07], [4.898, 3.094, 15.06], [1.662, 5.047, 15.639], [9.609, 1.211, 13.729]]}, "notes_on_the_results": {"known_limit": "Where our DFT code holds a lanthanide's 4f shell in the core, it uses pslibrary's PAW files with an added f projector. That projector was set by agreement with VASP, so a repeat in VASP isn't wholly independent. "}, "run_times": ["melt and quench of 2 cells with the learned potential PET-MAD, 64 runs (170 atoms): 3,767 to 6,128 s each on 4 vCPUs (AMD EPYC).", "r²SCAN relaxation in our DFT code, 128 runs (170 atoms): 126 to 942 s each on 16 vCPUs (AMD EPYC, Intel Xeon).", "HSE06 single point in our DFT code, 4 runs (170 atoms): 458 to 932 s each on 16 vCPUs (AMD EPYC, Intel Xeon)."]}